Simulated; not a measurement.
{"step": "chain-C6* → 2 CCC*", "abbreviations": {"chain-C6": "a chain of bare carbon atoms, C6"}, "face": "Ir(211)", "about": "Part of a survey of atoms and small clusters of C, B, Si and P, some with N or O, which a precursor or co-reactant might leave in the thermal atomic layer deposition of Ir on itself. The slab was cut from the crystal at rev-vdW-DF2's lattice (a = 3.859 Å), and is 8.5 Å thick, with its lowest 50% of atoms held. It has (111) terraces three atoms wide, between (100) steps. In rev-vdW-DF2's tests of this slab with Cl, CO and an adatom, a finer k-mesh than the energies' moved an energy of adsorption by up to 0.008 eV (0.4%), a wider cell (where the site was the same) by 0.009 eV (0.5%), and more held layers by 0.02 eV (1.2%), where the percentages are of those energies' mean size.", "method": "Plane-wave PAW DFT in our DFT code. rev-vdW-DF2 made the structures and vibrations, from starts that learned potentials proposed, and r²SCAN+rVV10, optB88-vdW and RPBE are single points on those structures. optB88-vdW is close kin to rev-vdW-DF2, so their agreement shows little, and RPBE has no dispersion, so it binds large fragments too weakly. A star marks what is adsorbed. Each fragment is alone in its cell on a clean face, where a film that grows is crowded and rough. Energies are electronic, with no zero-point energy unless they say so. The slab is Ir72, with its lowest 36 atoms held, in a cell of 1.09 nm² by 22.5 Å, with a dipole correction. Its k-mesh is 2×2 shifted for structures and 3×3 shifted for energies, which are extrapolated from a Gaussian smearing of 0.2 eV. Each energy had a search for lower electronic states. rev-vdW-DF2's also tested for a magnet, and the other methods have spin only where it found one. Wavenumbers are with the slab held still, so by the reduced mass the stretch of a bond to one of its atoms is too low, by up to about half where that atom is much the lighter. Reactants and products are each at their lowest found, and apart, from runs that aren't among those timed here. Atoms count as bonded within 1.22 times the sum of their covalent radii plus 0.1 Å, and hollows of different stacking aren't told apart.", "search": "The learned potential PET-MAD began 18 scans and 40 guesses with the bonds half made, and refined the lowest, which it also tried at 24 other places. Another learned potential climbed from 32 copies of the lowest tops. DFT tried 3 of the lowest paths, and a lower one may exist. Moves between sites and conformers are taken to be faster than the step. One calculator jumped between all these structures, which is the likely cause of any warning on its trajectory's energy.", "known_errors": ["Against 15 barriers of small molecules on Ru, Rh, Ir and NiAl, derived from measurements (three are those of functionals that match molecular beams, one of them RPBE), the mean absolute error was 0.41 eV (46% of the mean size) in rev-vdW-DF2, 0.50 (55%) in r²SCAN+rVV10, 0.35 (39%) in optB88-vdW and 0.16 (18%) in RPBE. On average rev-vdW-DF2 put the 7 from the gas 0.56 eV (77%) too low, the 5 splittings on the surface 0.29 eV (31%) too low and the 3 recombinations 0.28 eV (22%) too high. In rev-vdW-DF2, 29 differences between them of over 0.2 eV (0.87 on average) were 58% off, and 86% had the right sign. So rev-vdW-DF2 missed our pass mark (0.2 eV and 25%, with differences under 50% off and 85% right in sign). RPBE met it. Trends between faces are barely tested. No measured case had a halogen, a precursor or a large ligand, or was on Mo or a silicide.", "No measured case had B, Si, P, a bare cluster or a C–C scission, and the error in an energy of formation grows with each atom.", "A random 162 steps were searched again on PET-MAD alone, about three times as hard and from another seed. In rev-vdW-DF2 its top was over 0.1 eV lower (about 14% of a typical barrier) in 24, and that much higher in 11. Only 10 of the lower ones were converged saddles that lead to the products, and those were at most 0.5 eV lower.", "As a test of the program alone, VASP made r²SCAN+rVV10 single points on the same structures for 1099 steps of smaller fragments without spin. Its barriers differed from our DFT code's by a mean 0.004 eV (0.6% of their mean size), and by at most 0.03."], "outcome": "The top is a saddle that was converged on DFT's forces, with a negative curvature along its mode. DFT relaxations from its two sides gave the structures before and after it. Those could stop at 0.05 eV/Å, so either may be a shelf and no true minimum.", "top_above_the_reactants_eV": {"rev-vdW-DF2": 1.96, "r²SCAN+rVV10": 2.13, "optB88-vdW": 1.82, "RPBE": 1.69, "range": "0.44 eV, 23% of their mean size (0.31 eV without RPBE)"}, "reaction_energy_eV": {"rev-vdW-DF2": -0.25, "r²SCAN+rVV10": -0.29, "optB88-vdW": -0.38, "RPBE": -0.45, "range": "0.20 eV, 58% of their mean size (0.13 eV without RPBE)", "signs": "agree"}, "rates": {"about": "By transition-state theory, at kT/h over the highest in free energy of the top and the two sides, with no tunnelling, diffusion or count of equivalent paths. Where two fragments meet, a constant is per site, and is to be multiplied by both coverages. The adsorbate's atoms vibrate harmonically on a rigid slab, with imaginary modes and those under 50 cm⁻¹ raised to that, which understates the entropy of what is loosely bound.", "°C": [200, 300, 400], "forward": {"rev-vdW-DF2_zero_point_change_to_the_top_eV": -0.11, "rev-vdW-DF2_prefactor_over_the_top_at_300_°C_per_s": "4.3e+13", "log10_rate_constant_per_s": {"rev-vdW-DF2": [-6.3, -2.7, -0.2], "r²SCAN+rVV10": [-8.1, -4.2, -1.4], "optB88-vdW": [-4.7, -1.4, 0.9], "RPBE": [-3.3, -0.3, 1.9], "range": [4.8, 3.9, 3.3], "range_without_RPBE": [3.4, 2.8, 2.3]}}, "backward": {"rev-vdW-DF2_zero_point_change_to_the_top_eV": -0.06, "rev-vdW-DF2_prefactor_over_the_top_at_300_°C_per_s": "1.4e+13", "log10_rate_constant_per_s": {"rev-vdW-DF2": [-9.9, -5.8, -2.9], "r²SCAN+rVV10": [-12.1, -7.6, -4.5], "optB88-vdW": [-9.7, -5.6, -2.8], "RPBE": [-9.1, -5.1, -2.4], "range": [3.0, 2.5, 2.1], "range_without_RPBE": [2.4, 2.0, 1.7]}}}, "in_rev-vdW-DF2": {"apart": {"chain-C6*": "C to 4 Ir; C to 2 Ir (×5)", "CCC*": "C to 3 Ir; C to 2 Ir (×2)"}, "along_the_path": {"before": {"eV_against_the_top_on_the_structures_mesh": -0.73, "parting_C3–C4_Å": 1.48, "bonded": "C to 3 Ir; C to 1 Ir; C to 2 Ir (×4)"}, "top": {"eV_against_the_top_on_the_structures_mesh": 0.0, "parting_C3–C4_Å": 2.05, "bonded": "C to 3 Ir (×2); C to 1 Ir; C to 2 Ir (×3)"}, "after": {"eV_against_the_top_on_the_structures_mesh": -1.22, "parting_C3–C4_Å": 3.02, "bonded": "C to 3 Ir (×3); C to 1 Ir; C to 2 Ir (×2)"}}, "at_the_top": {"bonds_to_the_slab_Å": {"C1–Ir(s)": [2.08, 2.09, 2.1], "C2–Ir(s)": [2.09], "C3–Ir(s)": [2.11, 2.13, 2.42], "C4–Ir(s)": [2.08, 2.12], "C5–Ir(s)": [2.13, 2.49], "C6–Ir(s)": [1.97, 2.02]}, "own_bonds_Å": {"C1–C2": 1.39, "C2–C3": 1.39, "C4–C5": 1.4, "C5–C6": 1.39}, "bader_charge_e": -1.41, "bader_charges_e": {"C1": -0.3, "C2": -0.26, "C3": -0.17, "C4": -0.16, "C5": -0.25, "C6": -0.27}, "work_function_eV": {"clean": 5.53, "with_it": 5.56}, "d_band_centre_of_the_bonded_atoms_when_clean_eV": -2.06, "largest_move_of_a_slab_atom_Å": 0.26, "wavenumbers_cm-1": "490i 164 244 280 317 357 382 417 430 450 468 484 498 522 917 968 1319 1387", "structure_Å": "C1 0.00 0.00 1.06; C2 -1.06 0.77 1.51; C3 -2.16 1.57 1.19; C4 -4.09 1.01 0.79; C5 -4.44 -0.33 0.60; C6 -4.71 -1.68 0.82; Ir(s) -0.55 -1.03 -0.68; Ir(s) -0.08 1.79 -0.02; Ir(s) 1.86 -0.19 0.13; Ir(s) -2.62 0.75 -0.71; Ir(s) -2.29 3.36 0.09; Ir(s) -4.74 2.50 -0.50; Ir(s) -5.10 -0.08 -1.41; Ir(s) -4.35 -3.47 0.10; Ir(s) -6.59 -1.83 0.08"}}, "run_times": ["a search for a fragment's poses with the learned potential PET-MAD (78 atoms): 462 s on 16 vCPUs (Intel Xeon).", "a search for a step's saddles with the learned potential PET-MAD (78 atoms): 1,210 s on 16 vCPUs (AMD EPYC).", "rev-vdW-DF2 search for a saddle and its ends in our DFT code, with the learned potential PET-MAD choosing the steps (78 atoms): 1,688 s on 16 vCPUs (Intel Xeon).", "rev-vdW-DF2 relaxation of a slab in our DFT code (72 atoms): 37 s on 16 vCPUs (AMD EPYC).", "rev-vdW-DF2 single point on a slab in our DFT code, with a search for lower electronic states, 3 runs (72 to 78 atoms): 26 to 677 s each on 16 vCPUs (AMD EPYC, Intel Xeon).", "r²SCAN+rVV10 single point on a slab in our DFT code, with a search for lower electronic states, 2 runs (72 to 78 atoms): 165 to 271 s each on 16 vCPUs (AMD EPYC).", "optB88-vdW single point on a slab in our DFT code, with a search for lower electronic states, 2 runs (72 to 78 atoms): 40 to 90 s each on 16 vCPUs (AMD EPYC).", "RPBE single point on a slab in our DFT code, with a search for lower electronic states, 2 runs (72 to 78 atoms): 47 to 55 s each on 16 vCPUs (AMD EPYC).", "searches for saddles and their ends with a learned potential, and not DFT (78 atoms): 13 s on one shared H100.", "rev-vdW-DF2 force constants of an adsorbate by finite differences in our DFT code (78 atoms): 667 s on 16 vCPUs (AMD EPYC)."]}